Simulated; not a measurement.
{"formula": "SrNi3Ga2", "space_group": "P6/mmm", "property": "plasma frequency and Fermi velocity", "method": {"name": "r²SCAN", "program": "The DFT code and BoltzTraP2 26.3.1", "known_error": "In our tests on 28 metals, its plasma frequencies missed the measured ones by 13% in the median and were mostly too high, most of all in the magnets Fe and FeSn, at 1.7 and 2.6 times the measured."}, "notes": ["BoltzTraP2 interpolated the bands from 429 irreducible k-points. The sums over the Fermi surface are at 300 K, without spin–orbit coupling. The plasma frequency is Drude's, unscreened. All electrons are taken to have one mean free path λ, which isn't calculated. Correlations that make electrons heavier are left out."], "structure": {"cell": {"a": 5.369, "c": 3.755}, "sites": [["Sr", "1a", 0, 0, 0], ["Ni", "3g", 0.5, 0, 0.5], ["Ga", "2c", "1/3", "2/3", 0]], "relaxed_in": "r²SCAN", "starting_structure": "a calculated one from the Open Quantum Materials Database"}, "values": {"plasma_frequency_eV": 4.51, "rms_fermi_velocity_1e5_m_per_s": 7.01, "resistivity_times_mean_free_path_1e-16_ohm_m2": 18.4, "lowest_plasma_frequency_eV": 2.33, "highest_plasma_frequency_eV": 7.09, "resistivity_times_mean_free_path_along_best_axis_1e-16_ohm_m2": 8.05, "resistivity_times_mean_free_path_along_worst_axis_1e-16_ohm_m2": 50.9}, "ground_state": {"method": "r²SCAN", "program": "dft", "energy_above_hull_meV_per_atom": 0, "magnetic_order": "none"}, "notes_on_the_results": {"notes": ["The plasma frequency is 2.33 eV in the ab plane and 7.09 along c, with a root mean square of 4.51. On their own k-mesh, these sums have 0.25 states per eV and atom at the Fermi level.", "The resistivity times λ is 50.9 × 10⁻¹⁶ Ω m² in the ab plane and 8.05 along c, with a harmonic mean of 18.4."]}, "run_times": {"this_property": ["r²SCAN single point with band energies, 4 runs (6 atoms, 704 k-points): from 10 s (bands at 84 k-points) to 26 s (bands at 320 k-points) on 4 vCPUs (AMD EPYC), summing to 70 s.", "r²SCAN single point with band energies (6 atoms, 704 k-points, bands at 429 k-points): 7 s on 16 vCPUs (AMD EPYC).", "BoltzTraP2, band interpolation and Boltzmann transport, 3 runs (6 atoms, 6 bands): from 6 s (84 irreducible k-points) to 7 s (429 irreducible k-points) on 4 vCPUs (Intel Xeon), summing to 20 s.", "Together these used 7.9 vCPU-minutes."]}}